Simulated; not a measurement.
{"formula": "Zr5O2", "space_group": "C2/c", "property": "relaxed structure and formation energy", "method": {"name": "r²SCAN", "program": "dft", "known_error": "On compounds other than oxides and halides in our tests, it missed measured formation enthalpies by 0.06 eV per atom and volumes by 1.6% on average. Its competing phases and elements may have used any of our builds. Put on one zero, their energies agreed within 0.13 meV per atom in nine of ten, but about one magnetic run in fifty ended in another state."}, "notes": ["A learned potential took the relaxation's first steps, and DFT finished it. No distortion of lower symmetry was looked for, except any that an order of spins or orbitals brings, so the crystal may be unstable against one.", "The hull is built from a list of measured and predicted phases of these elements, in the same method. Most of those were relaxed by a learned potential and then loosely by DFT, which in a few left the potential's cell as it was.", "In our tests the cohesive energies of 22 transition metals missed by 0.4 eV per atom on average, and a compound carries its elements' errors in proportion.", "The states at the Fermi level are averaged over about 0.1 eV.", "A label such as Zr1 counts that element's sites, in the structure's order.", "The formation energy is relative to ω-Zr (lower in r²SCAN than its usual form) and O₂ molecules.", "Our list of phases has no other structure of this formula, so none was compared."], "structure": {"cell": {"a": 14.263, "b": 5.661, "c": 6.132, "beta": 104.74}, "sites": [["Zr", "4e", 0, 0.0923, 0.25], ["Zr", "8f", 0.1028, 0.4201, 0.9547], ["Zr", "8f", 0.1999, 0.0812, 0.6495], ["O", "8f", 0.151, 0.2462, 0.2995]], "relaxed_in": "r²SCAN", "before_relaxation": {"source": "a calculated one from the Open Quantum Materials Database", "space_group": "C2/c", "cell": {"a": 14.3, "b": 5.67, "c": 6.144, "beta": 104.96}, "sites": [["Zr", "4e", 0, 0.0919, 0.25], ["Zr", "8f", 0.1025, 0.4189, 0.9526], ["Zr", "8f", 0.1998, 0.0825, 0.6506], ["O", "8f", 0.1507, 0.2464, 0.2989]]}}, "values": {"formation_energy_eV_per_atom": -1.713, "energy_above_hull_meV_per_atom": 6, "cohesive_energy_eV_per_atom": 6.59, "band_gap_eV": 0.0, "states_at_fermi_level_per_eV_per_atom": 0.34, "unenhanced_sommerfeld_coefficient_mJ_per_K2_per_mol_of_atoms": 0.8, "density_g_per_cm3": 6.77, "volume_Å3_per_atom": 17.1, "magnetic_order": "none", "dimensions_of_bonding": 3, "is_polar": false, "nearest_neighbours_Å": {"Zr–O": 2.26}, "neighbours": {"Zr1": "2 O at 2.27 Å (135° apart) and 12 Zr at 3.20 to 3.35 Å", "Zr2": "2 O at 2.27 and 2.30 Å (134° apart) and 12 Zr at 3.17 to 3.35 Å", "Zr3": "3 O (1 at 2.26, 1 at 2.28 and 1 at 2.29 Å) and 12 Zr at 3.17 to 3.27 Å", "O": "6 Zr at 2.26 to 2.30 Å [OZr₆ octahedron]"}, "lowest_mixture_of_other_formulas": [{"formula": "Zr3O", "space_group": "R-3c", "share_of_atoms": 0.571, "formation_energy_eV_per_atom": -1.52, "structure_is_from": "the Materials Project"}, {"formula": "Zr2O", "space_group": "P-31m", "share_of_atoms": 0.429, "formation_energy_eV_per_atom": -1.985, "structure_is_from": "OQMD"}], "energy_above_that_mixture_meV_per_atom": 6}, "notes_on_the_results": {"notes": ["Through their 2 O, Zr1 and Zr2 each share corners with 10 Zr (Zr–O–Zr 88 to 179°). Through its 3 O, Zr3 shares an edge with 1 Zr, and corners with 13 Zr (Zr–O–Zr 88 to 179°).", "The relaxed crystal is itself among the listed phases, one from Alexandria.", "No lower state came from starting with parallel spins."]}, "run_times": {"relaxation_and_ground_state": ["The learned potential PET-MAD, first guess at the structure, which DFT may not use (14 atoms): 9 s on 4 vCPUs (Intel Xeon).", "r²SCAN single point, 2 runs (14 atoms): 16 s (162 k-points, light settings) and 20 s (48 k-points, spin-polarised) on 4 vCPUs (AMD EPYC).", "r²SCAN single point, 3 runs (14 atoms): from 10 s (162 k-points, spin-polarised, light settings) to 15 s (405 k-points) on 16 vCPUs (AMD EPYC), summing to 36 s.", "r²SCAN relaxation (14 atoms, 200 k-points, 5 steps): 15 s on 16 vCPUs (AMD EPYC).", "r²SCAN single point with band energies (14 atoms, 243 k-points, bands at 258 k-points): 18 s on 16 vCPUs (AMD EPYC).", "Together these used 21 vCPU-minutes."]}}